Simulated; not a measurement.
{"formula": "Sr3LaMn2W2O12", "space_group": "P2_1", "property": "electric field gradients and quadrupole couplings", "method": {"name": "r²SCAN+U (U = 1.7 eV on Mn and 3 eV on W)", "program": "dft", "known_error": "In our tests on 74 crystals, none a known magnet or with a U, 83 quadrupole couplings lay typically 10% from the measured ones, but small ones can be far off, and in four salts with nearly degenerate d orbitals Fe's Mössbauer splittings were mostly 1.6 to 3 times too large."}, "notes": ["The gradients are for atoms at rest. Vzz is the tensor's principal value of largest size. A coupling is the size of eQVzz/h, for the isotope's tabulated quadrupole moment Q (Stone, IAEA, INDC(NDS)-0833, 2021). A site's number counts its element's sites in the structure's order.", "Spin–orbit coupling is left out, which can move the gradients at and beside W. In our tests it moved some heavy elements' by next to nothing, and Bi's in Bi₂Se₃ by over half.", "We haven't compared a gradient at W1 and W2 with measurement, so the known error doesn't cover it.", "The gradients are those of the magnetic state, whose order, uneven filling of the orbitals or slight distortion can give a site a gradient or an asymmetry that the structure's symmetry forbids. Where it makes a site's atoms differ, the largest is given. An NQR line leaves out the hyperfine field of that order, which would split it.", "The remaining notes are on the crystal's structure and ground state.", "The gap in r²SCAN+U may be too narrow, but a U on Mo or W can also open a gap in a crystal that is really a metal.", "The magnetic orders were compared without spin–orbit coupling, which is strong on W, and can change which is lowest.", "r²SCAN+U can choose the wrong magnetic order, or give one to a crystal that really has none."], "caution": "Some of these results are doubtful; see the notes after them.", "values": {"sites": {"Sr1": {"Vzz_1e21_V_per_m2": 3.89, "asymmetry": 0.76, "isotope": "87Sr", "quadrupole_coupling_size_MHz": 28.7, "highest_NQR_line_MHz": 4.55}, "Sr2": {"Vzz_1e21_V_per_m2": -4.32, "asymmetry": 0.27, "isotope": "87Sr", "quadrupole_coupling_size_MHz": 31.8, "highest_NQR_line_MHz": 5.27}, "Sr3": {"Vzz_1e21_V_per_m2": -4.68, "asymmetry": 0.51, "isotope": "87Sr", "quadrupole_coupling_size_MHz": 34.5, "highest_NQR_line_MHz": 5.63}, "La": {"Vzz_1e21_V_per_m2": -9.05, "asymmetry": 0.71, "isotope": "139La", "quadrupole_coupling_size_MHz": 45.1, "highest_NQR_line_MHz": 9.14}, "Mn1": {"Vzz_1e21_V_per_m2": -2.93, "asymmetry": 0.11, "Vzz_axis": "towards a neighbouring O", "isotope": "55Mn", "quadrupole_coupling_size_MHz": 23.4, "highest_NQR_line_MHz": 7.0}, "Mn2": {"Vzz_1e21_V_per_m2": 2.92, "asymmetry": 0.52, "Vzz_axis": "towards a neighbouring O", "isotope": "55Mn", "quadrupole_coupling_size_MHz": 23.3, "highest_NQR_line_MHz": 6.67}, "W1": {"Vzz_1e21_V_per_m2": 14.8, "asymmetry": 0.76}, "W2": {"Vzz_1e21_V_per_m2": 4.93, "asymmetry": 0.61}, "O1": {"Vzz_1e21_V_per_m2": 1.88, "asymmetry": 0.87, "isotope": "17O", "quadrupole_coupling_size_MHz": 1.16, "highest_NQR_line_MHz": 0.314}, "O2": {"Vzz_1e21_V_per_m2": -3.58, "asymmetry": 0.87, "isotope": "17O", "quadrupole_coupling_size_MHz": 2.22, "highest_NQR_line_MHz": 0.599}, "O3": {"Vzz_1e21_V_per_m2": 3.54, "asymmetry": 0.74, "isotope": "17O", "quadrupole_coupling_size_MHz": 2.19, "highest_NQR_line_MHz": 0.605}, "O4": {"Vzz_1e21_V_per_m2": 2.22, "asymmetry": 0.8, "isotope": "17O", "quadrupole_coupling_size_MHz": 1.38, "highest_NQR_line_MHz": 0.376}, "O5": {"Vzz_1e21_V_per_m2": 1.45, "asymmetry": 0.6, "isotope": "17O", "quadrupole_coupling_size_MHz": 0.898, "highest_NQR_line_MHz": 0.254}, "O6": {"Vzz_1e21_V_per_m2": 2.05, "asymmetry": 0.88, "isotope": "17O", "quadrupole_coupling_size_MHz": 1.27, "highest_NQR_line_MHz": 0.342}, "O7": {"Vzz_1e21_V_per_m2": 2.05, "asymmetry": 0.49, "isotope": "17O", "quadrupole_coupling_size_MHz": 1.27, "highest_NQR_line_MHz": 0.365}, "O8": {"Vzz_1e21_V_per_m2": 1.32, "asymmetry": 0.43, "isotope": "17O", "quadrupole_coupling_size_MHz": 0.819, "highest_NQR_line_MHz": 0.237}, "O9": {"Vzz_1e21_V_per_m2": 3.47, "asymmetry": 0.44, "isotope": "17O", "quadrupole_coupling_size_MHz": 2.15, "highest_NQR_line_MHz": 0.622}, "O10": {"Vzz_1e21_V_per_m2": -1.99, "asymmetry": 0.96, "isotope": "17O", "quadrupole_coupling_size_MHz": 1.23, "highest_NQR_line_MHz": 0.327}, "O11": {"Vzz_1e21_V_per_m2": 2.14, "asymmetry": 0.25, "isotope": "17O", "quadrupole_coupling_size_MHz": 1.32, "highest_NQR_line_MHz": 0.393}, "O12": {"Vzz_1e21_V_per_m2": -3.71, "asymmetry": 0.95, "isotope": "17O", "quadrupole_coupling_size_MHz": 2.3, "highest_NQR_line_MHz": 0.612}}}, "structure": {"cell": {"a": 5.693, "b": 5.766, "c": 15.946, "beta": 90.25}, "sites": [["Sr", "2a", 0.236, 0.0077, 0.0002], ["Sr", "2a", 0.2441, 1, 0.4992], ["Sr", "2a", 0.2599, 0.9344, 0.7549], ["La", "2a", 0.2578, 0.9287, 0.2428], ["Mn", "2a", 0.2477, 0.4647, 0.3744], ["Mn", "2a", 0.254, 0.4716, 0.8772], ["W", "2a", 0.2458, 0.4702, 0.124], ["W", "2a", 0.2494, 0.4671, 0.6243], ["O", "2a", -0.013, 0.264, 0.6065], ["O", "2a", 0.0322, 0.7669, 0.8899], ["O", "2a", 0.0464, 0.7537, 0.1088], ["O", "2a", 0.0547, 0.7335, 0.6039], ["O", "2a", 0.1694, 0.4844, 0.7407], ["O", "2a", 0.178, 0.4912, 0.2452], ["O", "2a", 0.3207, 0.4501, 0.5066], ["O", "2a", 0.3277, 0.4582, 0.01], ["O", "2a", 0.4439, 0.186, 0.15], ["O", "2a", 0.4548, 0.2055, 0.6457], ["O", "2a", 0.478, 0.1631, 0.3553], ["O", "2a", 0.4834, 0.1882, 0.8511]], "relaxed_in": "r²SCAN+U (U = 1.7 eV on Mn and 3 eV on W)", "starting_structure": "a calculated one from the Materials Project"}, "ground_state": {"method": "r²SCAN+U", "program": "dft", "energy_above_hull_meV_per_atom": 18, "magnetic_order": "antiferromagnetic"}, "notes_on_the_results": {"notes": ["By Löwdin's projections, Mn1's d orbitals hold 5.22 electrons, and dxy + dx²−y² − (dxz + dyz)/2 − dz² is −0.02, with z along the axis of Vzz; Mn2's d orbitals hold 5.23 electrons, and dxy + dx²−y² − (dxz + dyz)/2 − dz² is +0.03, with z along the axis of Vzz. These counts move charge from anions to cations, so they compare only between sites with like neighbours, and to about 0.03 electron. A positive imbalance makes Vzz more positive, but uneven p orbitals, which aren't counted, often outweigh it.", "Where the asymmetry is near 1, Vzz's sign and axis say little.", "The remaining notes are on the crystal's structure and ground state.", "Another structure of this formula, one from the Materials Project in space group P1, lies 6 meV per atom below the crystal.", "The lowest calculated mixture of competing phases rests on the fitted energy of W, with which that metal's compounds are usually off by 0.1 eV for each of its atoms, and seldom by over 0.3. Alloys and other metal-rich compounds of W are left out in r²SCAN+U, and one of them might lower the mixture.", "The electrons with a U may settle in several states, and this is the lowest that a search found in this cell."]}, "run_times": {"this_property": ["r²SCAN+U single point with electric field gradients (40 atoms, 80 k-points, spin-polarised): 3.9 min on 16 vCPUs (AMD EPYC).", "r²SCAN+U single point (40 atoms, 80 k-points, spin-polarised): 7.6 min on 16 vCPUs (Intel Xeon).", "Together these used 3.1 vCPU-hours."]}}